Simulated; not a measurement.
{"formula": "Pd6ZnSi", "space_group": "I4/mmm", "property": "plasma frequency and Fermi velocity", "method": {"name": "r²SCAN", "program": "The DFT code and BoltzTraP2 26.3.1", "known_error": "In our tests on 28 metals, its plasma frequencies missed the measured ones by 13% in the median and were mostly too high, most of all in the magnets Fe and FeSn, at 1.7 and 2.6 times the measured."}, "notes": ["BoltzTraP2 interpolated the bands from 3159 irreducible k-points. The sums over the Fermi surface are at 300 K, without spin–orbit coupling. The plasma frequency is Drude's, unscreened. All electrons are taken to have one mean free path λ, which isn't calculated. Correlations that make electrons heavier are left out."], "structure": {"cell": {"a": 4.07, "c": 13.76}, "sites": [["Pd", "4e", 0, 0, 0.2511], ["Pd", "8g", 0, 0.5, 0.1092], ["Zn", "2a", 0, 0, 0], ["Si", "2b", 0, 0, 0.5]], "relaxed_in": "r²SCAN", "starting_structure": "a calculated one from the Alexandria database"}, "values": {"plasma_frequency_eV": 5.62, "rms_fermi_velocity_1e5_m_per_s": 6.09, "resistivity_times_mean_free_path_1e-16_ohm_m2": 10.4, "lowest_plasma_frequency_eV": 5.56, "highest_plasma_frequency_eV": 5.65, "resistivity_times_mean_free_path_along_best_axis_1e-16_ohm_m2": 9.67, "resistivity_times_mean_free_path_along_worst_axis_1e-16_ohm_m2": 12.3}, "ground_state": {"method": "r²SCAN", "program": "dft", "energy_above_hull_meV_per_atom": 86, "magnetic_order": "none"}, "notes_on_the_results": {"notes": ["The plasma frequency is 5.65 eV in the ab plane and 5.56 along c, with a root mean square of 5.62. On their own k-mesh, these sums have 0.46 states per eV and atom at the Fermi level.", "The resistivity times λ is 9.67 × 10⁻¹⁶ Ω m² in the ab plane and 12.3 along c, with a harmonic mean of 10.4."]}, "run_times": {"this_property": ["r²SCAN single point with band energies, 2 runs (8 atoms, 400 k-points): 15 s (bands at 87 k-points) and 20 s (bands at 180 k-points) on 4 vCPUs (AMD EPYC).", "r²SCAN single point with band energies, 9 runs (8 atoms, 400 k-points): from 11 s (bands at 320 k-points) to 26 s (bands at 1,053 k-points) on 16 vCPUs, summing to 2.3 min.", "BoltzTraP2, band interpolation and Boltzmann transport, 5 runs (8 atoms, 5 bands): from 13 s (87 irreducible k-points) to 1.8 min (3,159 irreducible k-points) on 4 vCPUs (AMD EPYC), summing to 3.0 min.", "Together these used 51 vCPU-minutes."]}}